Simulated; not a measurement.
{"formula": "Nb3Pt2N", "space_group": "P4_132", "property": "relaxed structure and formation energy", "method": {"name": "r²SCAN", "program": "dft", "known_error": "On alloys and other crystals with few anions or none in our tests, it missed measured formation enthalpies by 0.05 eV per atom and volumes by 1.5% on average. Its competing phases and elements may have used any of our builds. Put on one zero, their energies agreed within 0.13 meV per atom in nine of ten, but about one magnetic run in fifty ended in another state."}, "notes": ["A learned potential took the relaxation's first steps, and DFT finished it. No distortion of lower symmetry was looked for, except any that an order of spins or orbitals brings, so the crystal may be unstable against one.", "The values with spin–orbit coupling rest on a further run, with no atom moved. All the others leave it out.", "The hull is built from a list of measured and predicted phases of these elements, in the same method. Most of those were relaxed by a learned potential and then loosely by DFT, which in a few left the potential's cell as it was.", "In our tests the cohesive energies of 22 transition metals missed by 0.4 eV per atom on average, and a compound carries its elements' errors in proportion.", "The states at the Fermi level are averaged over about 0.1 eV.", "The formation energy is relative to bcc Nb, fcc Pt and N₂ molecules.", "Our list of phases has no other structure of this formula, so none was compared."], "values": {"formation_energy_eV_per_atom": -0.899, "energy_above_hull_meV_per_atom": 20, "cohesive_energy_eV_per_atom": 6.81, "band_gap_eV": 0.0, "states_at_fermi_level_per_eV_per_atom": 0.68, "unenhanced_sommerfeld_coefficient_mJ_per_K2_per_mol_of_atoms": 1.61, "density_g_per_cm3": 13.07, "volume_Å3_per_atom": 14.46, "magnetic_order": "none", "formation_energy_with_spin_orbit_eV_per_atom": -0.901, "band_gap_with_spin_orbit_eV": 0.0, "states_at_fermi_level_with_spin_orbit_per_eV_per_atom": 0.66, "dimensions_of_bonding": 3, "is_polar": false, "nearest_neighbours_Å": {"Nb–N": 2.2, "Pt–Pt": 2.65}, "neighbours": {"Nb": "2 N at 2.20 Å (156° apart), 6 Pt (2 at 2.82 and 4 at 2.98 Å) and 6 Nb at 2.95 Å", "Pt": "3 Pt at 2.65 Å and 9 Nb (3 at 2.82 and 6 at 2.98 Å)", "N": "6 Nb at 2.20 Å"}, "lowest_mixture_of_other_formulas": [{"formula": "NbPt", "space_group": "P4/mmm", "share_of_atoms": 0.667, "formation_energy_eV_per_atom": -0.71, "structure_is_by_analogy": true}, {"formula": "NbN", "space_group": "P-62m", "share_of_atoms": 0.333, "formation_energy_eV_per_atom": -1.338, "structure_is_by_analogy": true}], "energy_above_that_mixture_meV_per_atom": 20}, "structure": {"cell": {"a": 7.028}, "sites": [["Nb", "12d", 0.125, 0.2038, 0.4538], ["Pt", "8c", 0.0602, 0.0602, 0.0602], ["N", "4a", 0.375, 0.375, 0.375]], "relaxed_in": "r²SCAN", "before_relaxation": {"source": "a calculated one from the Alexandria database", "space_group": "P4_132", "cell": {"a": 7.082}, "sites": [["Nb", "12d", 0.125, 0.2045, 0.4545], ["Pt", "8c", 0.0607, 0.0607, 0.0607], ["N", "4a", 0.375, 0.375, 0.375]]}}, "notes_on_the_results": {"notes": ["No lower state came from starting with parallel or opposed spins."]}, "run_times": {"relaxation_and_ground_state": ["The learned potential PET-MAD, first guess at the structure, which DFT may not use (24 atoms): 13 s on 4 vCPUs (AMD EPYC).", "r²SCAN single point, 8 runs (24 atoms): from 17 s (108 k-points, light settings) to 47 s (5×5×5 k-mesh, spin-polarised, light settings) on 4 vCPUs (Intel Xeon), summing to 4.2 min.", "r²SCAN single point, 7 runs (spin-polarised, light settings): from 26 s (24 atoms, 5×5×5 k-mesh) to 2.9 min (48 atoms, 64 k-points) on 16 vCPUs (Intel Xeon), summing to 9.0 min.", "r²SCAN relaxation (24 atoms, 108 k-points, 5 steps): 15 s on 16 vCPUs (Intel Xeon).", "r²SCAN single point with band energies (24 atoms, 128 k-points, bands at 48 k-points): 26 s on 16 vCPUs (Intel Xeon).", "r²SCAN single point with density of states (24 atoms, 54 k-points, 432-point k-mesh for the density of states): 22 s on 16 vCPUs (Intel Xeon).", "r²SCAN+SOC single point with density of states (24 atoms, 54 k-points, 432-point k-mesh for the density of states): 60 s on 16 vCPUs (Intel Xeon).", "Together these used 3.2 vCPU-hours."]}}